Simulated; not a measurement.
{"formula": "CaMn4O8", "space_group": "P-1", "property": "magnetic ground state among collinear orders", "method": {"name": "r²SCAN+U (U = 1.7 eV on Mn)", "program": "dft", "known_error": "On oxides and halides with a U in our tests, it told rightly whether a magnet has a net moment or is an antiferromagnet in 158 of 184, missed measured ordered moments by 0.3 μB on average, and gave an order to 10 of 11 that really have none. Its competing phases and elements may have used any of our builds. Put on one zero, their energies agreed within 0.13 meV per atom in nine of ten, but about one magnetic run in fifty ended in another state."}, "notes": ["The moments are spins alone, and a site's is that within a sphere whose radius is about 0.4 of its atom's shortest bond.", "A label such as Mn1 counts that element's sites, in the structure's order.", "In our tests on oxides, the gap in r²SCAN with a U missed measured ones by 0.5 eV on average, and was about as often too wide as too narrow."], "caution": "Some of these results are doubtful; see the notes after them.", "values": {"magnetic_order": "antiferromagnetic", "kind_of_order_is_decided_in_this_method": true, "net_moment_μB_per_formula_unit": 0.0, "site_moments_μB": {"Mn1": [2.6, -2.6], "Mn2": [3.29, -3.29], "O3": [0.05, -0.05], "O4": [0.07, -0.07]}, "list_of_orders": [{"order": "the ground state's order (spins opposed in all of the Mn1–Mn2 pairs at 2.86 Å, all at 2.88 Å, all of the Mn2–Mn2 pairs at 2.95 Å and all of the Mn1–Mn2 pairs at 5.63 Å)", "energy_meV_per_magnetic_atom": -24}, {"order": "spins opposed in all of the Mn1–Mn2 pairs at 2.86 Å, all at 2.88 Å, all of the Mn2–Mn2 pairs at 2.95 Å and none of the Mn1–Mn2 pairs at 5.63 Å", "energy_meV_per_magnetic_atom": -23}, {"order": "spins opposed in all of the Mn1–Mn2 pairs at 2.86 Å, none at 2.88 Å, all of the Mn2–Mn2 pairs at 2.95 Å and none of the Mn1–Mn2 pairs at 5.63 Å", "energy_meV_per_magnetic_atom": -17.7}, {"order": "parallel spins", "energy_meV_per_magnetic_atom": 0}]}, "structure": {"cell": {"a": 5.714, "b": 5.831, "c": 5.835, "alpha": 89.64, "beta": 62.7, "gamma": 74.29}, "sites": [["Ca", "1a", 0, 0, 0], ["Mn", "2i", 0.0009, 0.4982, 0.746], ["Mn", "2i", 0.491, 0.5233, 0.2549], ["O", "2i", 0.2131, 0.3151, 0.9058], ["O", "2i", 0.2199, 0.3333, 0.399], ["O", "2i", 0.2454, 0.6897, 0.1365], ["O", "2i", 0.2523, 0.6807, 0.6515]], "relaxed_in": "r²SCAN+U (U = 1.7 eV on Mn)", "starting_structure": "a calculated one from the Materials Project"}, "ground_state": {"method": "r²SCAN+U", "program": "dft", "energy_above_hull_meV_per_atom": 43}, "notes_on_the_results": {"notes": ["By their coarse meshes of k-points, the list's energies can be several meV off.", "Spins are opposed in all of the Mn1–Mn2 pairs at 2.85 Å and in all at 2.87 Å. The spins form alternating (101) layers, 2.5 Å apart.", "This is the lowest state found from 34 collinear starts. The list's distances and energies, per Mn, are from rougher runs with fewer k-points, on the structure relaxed from parallel spins. With the two compared states relaxed and with the full k-points, this state lies 25 meV per Mn below parallel spins. The list leaves out further states, from −17.7 up.", "The electrons with a U may settle in several states, and this is the lowest that a search found in this cell."]}}